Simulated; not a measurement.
{"formula": "NaNiPO4", "space_group": "Pnma", "property": "electric field gradients and quadrupole couplings", "method": {"name": "r²SCAN+U (U = 2.4 eV on Ni)", "program": "our DFT code", "known_error": "In our tests on 74 crystals, none a known magnet or with a U, 83 quadrupole couplings lay typically 10% from the measured ones, but small ones can be far off, and in four salts with nearly degenerate d orbitals Fe's Mössbauer splittings were mostly 1.6 to 3 times too large."}, "notes": ["The gradients are for atoms at rest. Vzz is the tensor's principal value of largest size. A coupling is the size of eQVzz/h, for the isotope's tabulated quadrupole moment Q (Stone, IAEA, INDC(NDS)-0833, 2021). A site's number counts its element's sites in the structure's order.", "The gradient at Ni is less sure than the known error says. In our repeats of gradients over 0.3 × 10²¹ V/m² that passed our other checks, our DFT code's and VASP's sizes differed by over a quarter at 17 of 48 sites of Ni and 12 of 44 of Ir, against 4% of all others.", "The gradients are those of the magnetic state, whose order, uneven filling of the orbitals or slight distortion can give a site a gradient or an asymmetry that the structure's symmetry forbids. Where it makes a site's atoms differ, the largest is given. An NQR line leaves out the hyperfine field of that order, which would split it.", "The remaining notes are on the crystal's structure and ground state.", "In our tests on oxides of divalent Mn or Ni, the gap in r²SCAN with a U was mostly too narrow, by up to 1.8 eV.", "r²SCAN+U can choose the wrong magnetic order, or give one to a crystal that really has none."], "caution": "Some of these results are doubtful; see the notes after them.", "values": {"sites": {"Na": {"Vzz_1e21_V_per_m2": -1.31, "asymmetry": 0.83, "Vzz_axis": "along b", "isotope": "23Na", "quadrupole_coupling_size_MHz": 3.31, "highest_NQR_line_MHz": 1.83}, "Ni": {"Vzz_1e21_V_per_m2": -8.29, "asymmetry": 0.98, "isotope": "61Ni", "quadrupole_coupling_size_MHz": 32.5, "highest_NQR_line_MHz": 18.7}, "P": {"Vzz_1e21_V_per_m2": 0.75, "asymmetry": 0.8}, "O1": {"Vzz_1e21_V_per_m2": 9.07, "asymmetry": 0.63, "isotope": "17O", "quadrupole_coupling_size_MHz": 5.61, "highest_NQR_line_MHz": 1.58}, "O2": {"Vzz_1e21_V_per_m2": 9.15, "asymmetry": 0.43, "isotope": "17O", "quadrupole_coupling_size_MHz": 5.67, "highest_NQR_line_MHz": 1.64}, "O3": {"Vzz_1e21_V_per_m2": 9.53, "asymmetry": 0.24, "isotope": "17O", "quadrupole_coupling_size_MHz": 5.9, "highest_NQR_line_MHz": 1.75}}}, "structure": {"cell": {"a": 8.819, "b": 6.682, "c": 4.984}, "sites": [["Na", "4c", 0.1466, 0.25, 0.477], ["Ni", "4a", 0, 0, 0], ["P", "4c", 0.3225, 0.25, 0.9678], ["O", "4c", 0.1449, 0.25, 0.9535], ["O", "4c", 0.382, 0.25, 0.261], ["O", "8d", 0.1224, 0.5631, 0.3218]], "relaxed_in": "r²SCAN+U (U = 2.4 eV on Ni)", "starting_structure": "a calculated one from the Materials Cloud three-dimensional crystals database, as copied in the data set Massive Atomic Diversity"}, "ground_state": {"method": "r²SCAN+U", "program": "our DFT code", "energy_above_hull_meV_per_atom": 0, "magnetic_order": "antiferromagnetic"}, "notes_on_the_results": {"notes": ["Where the asymmetry is near 1, Vzz's sign and axis say little."]}, "run_times": {"this_property": ["Our DFT code, r²SCAN+U single point with electric field gradients (28 atoms, 120 k-points, spin-polarised): 44 s on 16 vCPUs (AMD EPYC)."]}}